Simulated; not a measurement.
{"formula": "C9H20N2O4", "space_group": "Cmc2_1", "property": "effective masses", "method": {"name": "r²SCAN+rVV10 without spin–orbit coupling or phonons, as the bare bands' conductivity masses, averaged over each edge's carriers at 300 K", "program": "The DFT code and BoltzTraP2 26.3.1"}, "notes": ["A carrier's mass is the harmonic mean over directions.", "The distance to the next band is the least at one k-point, among the states within 0.1 eV of the edge.", "A density-of-states mass gives the effective density of states at 300 K, and can lie under the conductivity mass where a band isn't parabolic.", "Values are capped at 50 mₑ. A heavier mass is only rough, and the interpolation's noise can make it far too light.", "Coordinates of k are in the reciprocal axes of the conventional cell.", "The remaining notes are on the crystal's structure and ground state.", "In a crystal of molecules, the gap in r²SCAN+rVV10 was typically 35 to 45% narrower than by G₀W₀ in our tests."], "structure": {"cell": {"a": 11.276, "b": 10.3, "c": 9.467}, "sites": [["C", "4a", 0, 0.1532, 0], ["C", "8b", 0.11, 0.124, 0.0879], ["C", "8b", 0.1171, 0.2066, 0.2217], ["C", "8b", 0.1439, 0.3491, 0.1914], ["C", "8b", 0.2094, 0.1535, 0.3243], ["H", "4a", 0, 0.1004, 0.3436], ["H", "4a", 0, 0.129, 0.7911], ["H", "4a", 0, 0.2546, 0.966], ["H", "4a", 0, 0.2582, 0.3836], ["H", "8b", 0.0917, 0.3907, 0.1058], ["H", "8b", 0.1085, 0.0208, 0.1161], ["H", "8b", 0.1291, 0.4084, 0.2852], ["H", "8b", 0.1902, 0.1406, 0.0255], ["H", "8b", 0.1917, 0.0521, 0.3499], ["H", "8b", 0.208, 0.2095, 0.4223], ["H", "8b", 0.2021, 0.3393, 0.7788], ["H", "8b", 0.2374, 0.3567, 0.1626], ["O", "4a", 0, 0.0739, 0.8762], ["O", "4a", 0, 0.1944, 0.6224], ["O", "4a", 0, 0.3728, 0.7455], ["O", "4a", 0, 0.3815, 0.5161], ["N", "4a", 0, 0.1927, 0.2997], ["N", "4a", 0, 0.3177, 0.6295]], "relaxed_in": "r²SCAN+rVV10", "starting_structure": "a measured one from the Crystallography Open Database"}, "values": {"electron_mass_mₑ": 15, "electron_masses_by_direction_mₑ": {"along c": 9.1, "along b": 16, "along a": 29}, "electron_density_of_states_mass_mₑ": 10, "effective_density_of_conduction_states_at_300_K_per_cm3": 8.2e+20, "conduction_bottom_at": "near k = (0.67, 0, 0)", "distance_to_the_next_conduction_band_eV": 0.0, "hole_mass_mₑ": "over 50", "hole_masses_by_direction_mₑ": {"along c": "over 50", "along b": "over 50", "along a": "over 50"}, "hole_density_of_states_mass_mₑ": 34, "effective_density_of_valence_states_at_300_K_per_cm3": 4.9e+21, "valence_top_at": "near k = (0.42, 0, 0.35)", "distance_to_the_next_valence_band_eV": 0.0}, "ground_state": {"method": "r²SCAN+rVV10", "program": "dft", "energy_above_hull_meV_per_atom": 210, "magnetic_order": "none"}, "notes_on_the_results": {"notes": ["The valence band comes within 0.02 eV of its top at a point near k = (0.67, 0, 0) too.", "Holes, whose edge lies at a point near k = (0.42, 0, 0.35): 86 mₑ along c, 630 along b and 7300 along a, with a harmonic mean of 230. Their band comes within 0.02 eV of that edge at a point near k = (0.67, 0, 0), where the gap counts as direct. Their density-of-states mass, with all bands and valleys, is 33.9 mₑ. At the edge's own wavevector, the next band lies 0.01 eV lower. Among the states within 0.1 eV of the edge, that vertical distance falls to zero.", "The remaining notes are on the crystal's structure and ground state.", "Its volume ends 7% smaller than in the measured structure from which it began. The calculation leaves out thermal and zero-point expansion."], "on_the_method": {"known_error": "We have no test on crystals of molecules or on bands as narrow as its electrons' and holes', whose masses depend strongly on the functional, and whose real carriers often hop as small polarons."}}, "run_times": {"this_property": ["r²SCAN+rVV10 single point with band energies, 5 runs (70 atoms, 16 k-points): from 7 s (bands at 1 k-point) to 3.4 min (bands at 320 k-points) on 16 vCPUs, summing to 6.0 min.", "BoltzTraP2, band interpolation and Boltzmann transport (70 atoms, 5 bands, 79 irreducible k-points): 4 s on 4 vCPUs (AMD EPYC).", "Together these used 96 vCPU-minutes."]}}